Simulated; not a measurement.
{"formula": "Ti7TaC8", "space_group": "Fm-3m", "property": "electric field gradients and quadrupole couplings", "method": {"name": "r²SCAN", "program": "dft", "known_error": "In our tests on 74 crystals, 83 quadrupole couplings of various elements lay typically 10% from the measured ones, and within 25% four times in five, though small ones can be far off."}, "notes": ["The gradients are for atoms at rest. Vzz is the tensor's principal value of largest size. A coupling is the size of eQVzz/h, for the isotope's tabulated quadrupole moment Q (Stone, IAEA, INDC(NDS)-0833, 2021). A site's number counts its element's sites in the structure's order.", "Spin–orbit coupling is left out, which can move the gradients at and beside Ta. In our tests it moved some heavy elements' by next to nothing, and Bi's in Bi₂Se₃ by over half."], "values": {"sites": {"Ti1": {"Vzz_1e21_V_per_m2": 0.0}, "Ti2": {"Vzz_1e21_V_per_m2": 0.24, "asymmetry": 0.55, "Vzz_axis": "along ⟨110⟩", "isotope": "49Ti", "quadrupole_coupling_size_MHz": 1.44, "highest_NQR_line_MHz": 0.299}, "Ta": {"Vzz_1e21_V_per_m2": 0.0}, "C1": {"Vzz_1e21_V_per_m2": 0.0}, "C2": {"Vzz_1e21_V_per_m2": -0.2, "asymmetry": 0.0}}}, "structure": {"cell": {"a": 8.693}, "sites": [["Ti", "4a", 0, 0, 0], ["Ti", "24d", 0, 0.25, 0.25], ["Ta", "4b", 0.5, 0.5, 0.5], ["C", "8c", 0.25, 0.25, 0.25], ["C", "24e", 0.2489, 0, 0]], "relaxed_in": "r²SCAN", "starting_structure": "an ordered model of a disordered alloy, made by putting other elements into a structure from the Materials Project or the Crystallography Open Database and relaxing it with the learned potential PET-OMat"}, "ground_state": {"method": "r²SCAN", "program": "dft", "energy_above_hull_meV_per_atom": 0, "magnetic_order": "none"}, "notes_on_the_results": {"notes": ["At C2, a coarser mesh of k-points may change the gradient by up to a quarter, or by 0.04 × 10²¹ V/m² where it is small."]}, "run_times": {"this_property": ["r²SCAN single point with electric field gradients, 2 runs (16 atoms): 10 s (8×8×8 k-mesh) and 13 s (11×11×11 k-mesh) on 4 vCPUs (AMD EPYC)."]}}